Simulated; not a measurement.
{"formula": "NaFe2Br6", "space_group": "C2", "property": "magnetic ground state among collinear orders", "method": {"name": "r²SCAN+U+rVV10 (U = 2.5 eV on Fe)", "program": "dft", "known_error": "On oxides and halides with a U in our tests, it told rightly whether a magnet has a net moment or is an antiferromagnet in 158 of 184, missed measured ordered moments by 0.3 μB on average, and gave an order to 10 of 11 that really have none. Its competing phases and elements may have used any of our builds. Put on one zero, their energies agreed within 0.13 meV per atom in nine of ten, but about one magnetic run in fifty ended in another state."}, "notes": ["The moments are spins alone, and a site's is that within a sphere whose radius is about 0.4 of its atom's shortest bond.", "A label such as Fe1 counts that element's sites, in the structure's order.", "In our tests on five chlorides and bromides, the gap in r²SCAN with a U was up to 1.5 eV too narrow.", "With a U, an order of the d orbitals can distort a crystal far more than it really does."], "caution": "Some of these results are doubtful; see the notes after them.", "structure": {"cell": {"a": 13.378, "b": 12.155, "c": 6.843, "beta": 100.6}, "sites": [["Na", "2a", 0, 0, 0], ["Na", "2b", 0, 0.2078, 0.5], ["Fe", "4c", 0.1933, 0.5204, 0.5455], ["Fe", "4c", 0.2006, 0.6942, 0.0382], ["Br", "4c", 0.1167, 0.1878, 0.8894], ["Br", "4c", 0.1176, 0.8401, 0.8451], ["Br", "4c", 0.1279, 0.0175, 0.3981], ["Br", "4c", 0.1308, 0.368, 0.3569], ["Br", "4c", 0.1314, 0.681, 0.3617], ["Br", "4c", 0.1338, 0.5182, 0.8539]], "relaxed_in": "r²SCAN+U+rVV10 (U = 2.5 eV on Fe)", "starting_structure": "a calculated one from the Alexandria database"}, "values": {"magnetic_order": "antiferromagnetic", "kind_of_order_is_decided_in_this_method": false, "net_moment_μB_per_formula_unit": 0.0, "site_moments_μB": {"Fe1": [3.87, -3.87], "Fe2": [3.48, -3.48], "Br1": [0.04, -0.04], "Br3": [0.13, -0.13], "Br4": [0.15, -0.15], "Br2": [0.05, -0.05], "Br6": [0.09, -0.09], "Br5": [0.1, -0.1]}, "list_of_orders": [{"order": "the ground state's order (spins opposed in all of the Fe1–Fe2 pairs at 3.94 Å, all at 4.08 Å, none at 4.96 Å and all of the Fe1–Fe1 pairs at 5.11 Å)", "energy_meV_per_magnetic_atom": -19.2}, {"order": "spins opposed in all of the Fe1–Fe2 pairs at 3.94 Å, all at 4.08 Å, all at 4.96 Å and none of the Fe1–Fe1 pairs at 5.11 Å", "energy_meV_per_magnetic_atom": -18.9}, {"order": "spins opposed in all of the Fe1–Fe2 pairs at 3.94 Å, all at 4.08 Å, all at 4.96 Å and all of the Fe1–Fe1 pairs at 5.11 Å", "energy_meV_per_magnetic_atom": -18.4}, {"order": "parallel spins", "energy_meV_per_magnetic_atom": 0}]}, "ground_state": {"method": "r²SCAN+U+rVV10", "program": "dft", "energy_above_hull_meV_per_atom": 69}, "notes_on_the_results": {"notes": ["By their coarse meshes of k-points, the list's energies can be several meV off.", "The crystal's relaxation began in space group C2/c with 18 atoms in the primitive cell, and didn't keep that symmetry.", "The magnetic order is undecided, since the lowest states are too close to rank with confidence. One of them has a net moment of 1.0 μB per formula unit, and the values are for another. Spins are opposed in all of the Fe1–Fe2 pairs at 3.96 Å and in all at 4.08 Å. The spins form (110) layers 1.5 to 3.9 Å apart, two up and two down.", "This is the lowest state found from 19 collinear starts. The list's distances and energies, per Fe, are from rougher runs with fewer k-points, on the structure relaxed from parallel spins. With the two compared states relaxed and with the full k-points, this state lies 20 meV per Fe below parallel spins. The gap depends on the order: in r²SCAN+U+rVV10 and on the same k-points, another state, with a net moment of 1.0 μB per formula unit, has a gap that is 0.07 eV narrower. The list leaves out further states, from −18.1 up.", "The electrons with a U may settle in several states, and this is the lowest that a search found in this cell. The orbitals with a U have less symmetry than the starting structure, and the atoms were free to follow. A run that starts from free atoms' orbitals, with high parallel spins, ends instead in a metal. That lies 7 meV per atom above the lowest state that a search of the orbitals finds, with both on a starting guess that a learned potential had relaxed and DFT hadn't."]}}